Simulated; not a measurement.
{"formula": "IrSe2", "space_group": "Pnma", "property": "the band gap in LAK, TASK, mTASK or HLE17, semilocal stand-ins for a hybrid", "method": {"name": "a meta-GGA made for gaps, starting from the crystal as relaxed in r²SCAN", "program": "VASP 6.6.1", "settings": {"functional": "TASK"}, "run_in": "TASK", "in_general": "Each meta-GGA is self-consistent on the ground state's structure and magnetic order, without spin–orbit coupling. Against measured gaps, our mean signed errors for s–p semiconductors and for insulators over 4.5 eV were: TASK +0.1 and −0.5 eV, mTASK +0.4 and +0.5, LAK −0.2 and −2.4, HLE17 −0.3 and −1.7, and r²SCAN −0.6 and −2.5. All were low for oxides with empty d shells, and TASK averaged −0.7 in oxides and fluorides. VASP gives the levels, and our own scripts find the band edges. Any check in GPAW calls Libxc through a wrapper of our own for LAK and HLE17, and makes some of its PAW files afresh."}, "structure": {"cell": {"a": 21.147, "b": 3.762, "c": 5.98}, "sites": [["Ir", "4c", 0.0764, 0.25, 0.0692], ["Ir", "4c", 0.3048, 0.25, 0.057], ["Se", "4c", 0.1223, 0.25, 0.4501], ["Se", "4c", 0.2617, 0.25, 0.6814], ["Se", "4c", 0.3614, 0.25, 0.4264], ["Se", "4c", 0.491, 0.25, 0.7236]], "relaxed_in": "r²SCAN", "starting_structure": "a measured one from the Crystallography Open Database"}, "values": {"band_gap_in_TASK_in_eV": 0.36, "excess_of_the_least_direct_gap_over_the_band_gap_in_TASK_in_eV": 0.4}, "notes_on_the_results": {"notes": ["Band gap in TASK, by VASP, on the structure that r²SCAN gave: 0.36 eV, indirect, from a point near k = (0, 0.14, 0.04) to the zone-boundary point k = (0, 0.5, 0.5). The least direct gap is 0.76 eV, at a point near k = (0, 0, 0.1). Here k is in the reciprocal axes of the conventional cell.", "Band gap in r²SCAN itself, by our DFT code in the ground state: 0.24 eV, indirect, from a point near k = (0, 0.15, 0.05) to the zone-boundary point k = (0, 0.5, 0.5)."]}, "run_times": {"this_calculation": ["VASP, TASK ground state and band-edge search (24 atoms, 40 k-points): 26 min on 16 vCPUs (AMD EPYC)."]}}